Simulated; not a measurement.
{"formula": "AuRu(SO4)2", "space_group": "P-1", "property": "altermagnetism and spin splitting", "method": {"name": "r²SCAN", "program": "dft", "known_error": "Its classing of a given order agreed with a second analysis for all 137 antiferromagnets in our tests, so it is as sure as the calculated order and structure."}, "notes": ["In the calculated order, spins are opposed in half of the Ru–Ru pairs at 4.84 Å and in all at 5.21 Å. The real crystal's pattern can be another.", "The values leave out spin–orbit coupling.", "The remaining notes are on the crystal's structure and ground state.", "The magnetic orders were compared without spin–orbit coupling, which is strong on Ru, and can change which is lowest.", "r²SCAN can choose the wrong magnetic order, or give one to a crystal that really has none."], "caution": "The crystal's structure or ground state is in some doubt; see the notes after the results.", "structure": {"cell": {"a": 4.834, "b": 4.847, "c": 7.838, "alpha": 89.29, "beta": 83.95, "gamma": 65.1}, "sites": [["Au", "1a", 0, 0, 0], ["Ru", "1g", 0, 0.5, 0.5], ["S", "2i", 0.4021, 0.8512, 0.3053], ["O", "2i", 0.2562, 0.748, 0.4498], ["O", "2i", 0.2586, 0.2806, 0.6883], ["O", "2i", 0.287, 0.1898, 0.3173], ["O", "2i", 0.3605, 0.7591, 0.1345]], "relaxed_in": "r²SCAN", "starting_structure": "a calculated one from the Alexandria database"}, "values": {"is_altermagnet": false, "largest_spin_moment_within_a_sphere_μB": 0.61}, "ground_state": {"method": "r²SCAN", "program": "dft", "energy_above_hull_meV_per_atom": 33, "magnetic_order": "antiferromagnetic"}, "notes_on_the_results": {"notes": ["It isn't an altermagnet, since a translation takes one spin's atoms to the other's, which makes the two spins' bands the same at every k-point. None of the orders that were searched is one.", "The remaining notes are on the crystal's structure and ground state.", "The crystal's relaxation began in space group C2/m with 12 atoms in the primitive cell, and didn't keep that symmetry.", "Without a U, the gap in r²SCAN of a compound with moments on an open d shell can be several times too narrow."]}}